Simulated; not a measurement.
{"material": "amorphous SiO₂/largely crystalline HfO₂ with an oxide layer of Rb", "family": "dipole layers between amorphous silica and largely crystalline hafnia", "design": {"dopant": "Rb", "codopant": null, "share": 50}, "added_cations_1e14_per_cm2": {"Rb": 7.26}, "method": "Learned potentials made this structure. NEP89 quenched the two films, and PET-MAD relaxed them, and then, with every mass set to 25 u, melted the middle of the stack at 5000 K, held it at 3200 K for 4.5 ps, cooled it to 1400 K in 9 ps and then to 100 K, and relaxed it. r²SCAN at 500 eV (PAW, Γ point, dipole correction) then relaxed it for up to 12 steps, towards 0.12 eV/Å. Atoms tagged 0 stayed where the potentials put them, and those tagged 2 moved as one body. The undoped stacks' and crystalline oxides' values were calculated beforehand in the DFT code, with the same PAW files. A threshold shift is the vacuum step of a blank, which is the same stack with a layer of HfO₂, less this stack's.", "check_against_measurements": "This method missed its check: for six elements, differences between mean shifts were 0.32 V off, where 0.25 was allowed and predicting no change gives 0.44. That supports a large change's direction, and not its size. The other quantities are unchecked. No measured shift was compared for Rb.", "limits": "There is no silicon channel, gate metal or fixed charge, and the layer was put at the interface by hand. The potentials have no explicit long-range electrostatics. PET-MAD's energies favour large dipoles more than r²SCAN's do, so it probably exaggerates differences between layers. The slab's free faces can set its gap. The melt's height is fixed by an assumed volume for each oxide, which the added thickness mostly repeats.", "note": "This is one small glass. Its step scatters from glass to glass by 0.6 to 1.2 V, depending on the layer, so only the mean of many is a prediction. A state's shares are as the DFT code divides it among the atoms, and another division would give other shares.", "zero_of_the_shifts": "The blank only adds HfO₂ to HfO₂, which should shift nothing, yet its vacuum step lies 0.26 ± 0.05 V from that of the stack with no layer, for an unknown cause. So the zero of these shifts is unsure by about that much, and those from the blank were mostly more negative than the measured ones.", "threshold_shift_of_all_cells_V": {"mean": -2.166, "standard_error": 0.126, "cells": 112, "mean_from_the_stack_with_no_layer": -1.906}, "r2SCAN": {"vacuum_step_hafnia_less_silica_eV": 2.221, "slab_gap_eV": 1.707, "highest_filled_state_shares": {"O": 0.95, "Si": 0.0, "Hf": 0.05, "Rb": 0.0}, "lowest_empty_state_shares": {"O": 0.65, "Si": 0.26, "Hf": 0.0, "Rb": 0.09}, "threshold_shift_V": -3.323, "largest_force_left_eV_per_angstrom": 0.348, "dopants": {"Rb": {"effective_coordination_number": 4.14, "oxygen_bond_angstrom": 2.8, "share_of_its_oxygens_on_Si": 0.32, "share_of_its_oxygens_on_Hf": 0.68}}, "Si_O_Si_bridges": 47, "oxygens_on_one_Si": 2, "O_O_bonds": 0}, "structure_from_the_learned_potentials": {"cell_angstrom": [10.5, 10.5, 29.0], "elements": "O Si O Si O O Si Si O Si O Si O O O O Si O O O O Si Si O O O Si O O O O O Si O O O O Si O O O O Si O O Si Si Si O O O Si O O Si O O O O O O Si Si O O O O O Si Si Si Si O O O O O Hf O Hf O Hf O O O O Hf O O O Hf O O O Hf Hf O O O O O Hf O O O Hf O O O O O Hf Hf Hf Hf Hf Hf O O Hf O O O O Hf Hf O Hf O O Hf O Hf O O O O Hf Hf Hf O O O O Rb O Rb Rb Rb O O Rb O Rb Rb Rb", "tags": "110001111000001110101000011001101010100010010100000011001001111111111100121211121111221212211211111221221222122112122122212212122222111122121211111111111111", "positions_angstrom": [[2.955, 0.093, 12.698], [7.032, 2.339, 10.973], [5.775, 4.204, 5.31], [0.482, 7.724, 5.954], [7.397, 4.171, 7.32], [2.769, 3.749, 9.729], [5.658, 10.351, 10.706], [4.146, 9.497, 13.216], [6.916, 3.57, 12.006], [7.151, 4.893, 5.873], [1.87, 5.605, 8.189], [2.647, 4.184, 8.199], [4.549, 8.046, 6.211], [10.038, 4.964, 7.185], [7.101, 2.669, 9.414], [6.899, 5.37, 10.307], [6.27, 6.661, 9.617], [0.224, 9.252, 5.409], [7.571, 7.669, 9.496], [6.677, 8.81, 7.324], [5.715, 1.417, 11.153], [1.114, 0.074, 5.862], [10.056, 5.0, 5.554], [2.691, 8.866, 8.115], [0.391, 0.531, 7.23], [1.07, 4.687, 11.694], [2.54, 4.142, 11.262], [0.072, 7.45, 7.529], [1.223, 1.496, 5.081], [10.241, 5.924, 9.737], [2.187, 0.164, 10.247], [8.544, 4.627, 5.049], [3.002, 9.364, 9.616], [0.797, 4.043, 5.073], [3.447, 5.472, 11.632], [3.434, 2.932, 5.365], [7.016, 10.102, 9.835], [5.918, 7.465, 6.842], [4.088, 4.281, 7.464], [10.306, 6.548, 5.071], [3.711, 7.899, 12.866], [8.363, 1.619, 7.415], [0.286, 5.98, 8.21], [9.923, 3.332, 10.316], [2.669, 10.062, 5.915], [7.306, 5.185, 11.898], [9.507, 0.617, 8.037], [7.537, 9.067, 8.67], [5.611, 6.534, 8.135], [2.092, 7.518, 5.902], [8.942, 9.605, 8.142], [4.738, 3.371, 6.268], [8.396, 1.579, 11.515], [9.95, 0.89, 9.557], [7.131, 2.637, 7.805], [1.788, 3.089, 7.327], [8.986, 5.229, 11.943], [5.706, 2.26, 7.038], [6.842, 6.506, 5.906], [6.695, 6.088, 12.992], [2.792, 2.618, 11.888], [2.176, 1.06, 11.659], [3.751, 7.105, 11.448], [5.132, 7.237, 10.62], [2.687, 8.023, 10.543], [4.524, 9.714, 14.705], [4.52, 9.898, 9.662], [0.564, 1.352, 11.844], [9.862, 1.805, 10.849], [10.147, 4.808, 10.922], [1.808, 2.898, 5.689], [3.081, 8.616, 6.549], [3.882, 4.982, 17.418], [1.938, 8.878, 23.947], [5.625, 8.921, 17.317], [5.438, 8.876, 23.942], [6.398, 8.114, 19.737], [0.091, 6.146, 19.723], [8.947, 10.308, 20.326], [3.689, 2.479, 23.509], [1.86, 5.161, 20.258], [3.275, 1.399, 19.665], [7.053, 6.34, 17.856], [9.01, 7.601, 19.252], [3.691, 3.948, 22.118], [7.19, 3.947, 22.127], [5.226, 3.447, 17.28], [1.947, 6.435, 23.891], [8.618, 8.491, 16.231], [0.188, 3.951, 22.13], [7.188, 2.474, 23.513], [0.121, 10.026, 17.724], [5.412, 0.118, 20.281], [8.938, 6.434, 23.898], [3.67, 5.302, 19.376], [0.221, 9.543, 19.596], [4.099, 3.156, 19.255], [7.646, 10.365, 18.059], [6.277, 1.907, 18.152], [1.942, 3.627, 23.938], [7.192, 1.222, 21.927], [5.782, 0.444, 16.771], [3.697, 6.476, 21.932], [0.181, 1.225, 21.932], [0.02, 4.88, 18.152], [5.441, 5.065, 22.415], [0.186, 9.197, 22.133], [7.191, 6.475, 21.936], [3.702, 7.276, 18.928], [3.687, 9.196, 22.126], [8.936, 3.626, 23.946], [7.203, 6.24, 19.84], [10.308, 2.9, 18.442], [3.69, 7.727, 23.519], [4.69, 8.935, 19.133], [0.188, 7.73, 23.526], [8.938, 5.066, 22.422], [1.963, 10.311, 20.306], [5.44, 1.182, 23.879], [7.188, 7.727, 23.523], [3.687, 1.221, 21.927], [8.726, 2.475, 19.505], [7.19, 9.194, 22.128], [5.44, 6.432, 23.892], [9.206, 0.079, 16.291], [0.187, 2.478, 23.517], [4.546, 1.963, 16.16], [5.439, 10.31, 22.41], [0.19, 6.477, 21.941], [8.936, 8.878, 23.951], [1.937, 10.314, 22.415], [5.436, 3.624, 23.939], [7.638, 8.313, 17.906], [9.806, 2.098, 16.731], [5.517, 5.228, 20.241], [8.869, 5.204, 20.352], [1.937, 1.186, 23.883], [8.937, 10.314, 22.416], [7.396, 1.054, 19.723], [1.941, 5.067, 22.416], [1.54, 2.094, 18.915], [8.934, 1.183, 23.89], [1.06, 7.8, 19.31], [3.842, 0.138, 18.195], [2.006, 0.991, 16.07], [10.039, 10.484, 14.607], [7.642, 8.897, 13.773], [8.48, 2.657, 14.378], [1.848, 7.814, 16.795], [5.414, 9.64, 12.129], [7.266, 0.566, 15.509], [8.77, 5.498, 16.049], [6.385, 4.116, 15.916], [10.263, 8.701, 10.929], [5.227, 6.684, 15.637], [4.896, 3.175, 13.853]]}, "structure_after_r2SCAN": {"cell_angstrom": [10.5, 10.5, 29.0], "elements": "O Si O Si O O Si Si O Si O Si O O O O Si O O O O Si Si O O O Si O O O O O Si O O O O Si O O O O Si O O Si Si Si O O O Si O O Si O O O O O O Si Si O O O O O Si Si Si Si O O O O O Hf O Hf O Hf O O O O Hf O O O Hf O O O Hf Hf O O O O O Hf O O O Hf O O O O O Hf Hf Hf Hf Hf Hf O O Hf O O O O Hf Hf O Hf O O Hf O Hf O O O O Hf Hf Hf O O O O Rb O Rb Rb Rb O O Rb O Rb Rb Rb", "tags": "110001111000001110101000011001101010100010010100000011001001111111111100121211121111221212211211111221221222122112122122212212122222111122121211111111111111", "positions_angstrom": [[2.896, -0.021, 12.676], [7.006, 2.296, 10.98], [5.775, 4.204, 5.31], [0.482, 7.724, 5.954], [7.397, 4.171, 7.32], [2.737, 3.706, 9.712], [5.623, 10.297, 10.711], [4.092, 9.364, 13.206], [6.886, 3.522, 12.0], [7.151, 4.893, 5.873], [1.87, 5.605, 8.189], [2.647, 4.184, 8.199], [4.549, 8.046, 6.211], [10.038, 4.964, 7.185], [7.064, 2.643, 9.405], [6.899, 5.327, 10.286], [6.288, 6.638, 9.626], [0.224, 9.252, 5.409], [7.562, 7.651, 9.458], [6.677, 8.81, 7.324], [5.693, 1.364, 11.143], [1.114, 0.074, 5.862], [10.056, 5.0, 5.554], [2.691, 8.866, 8.115], [0.391, 0.531, 7.23], [1.061, 4.659, 11.697], [2.527, 4.084, 11.267], [0.072, 7.45, 7.529], [1.223, 1.496, 5.081], [10.223, 5.845, 9.712], [2.154, 0.145, 10.231], [8.544, 4.627, 5.049], [2.958, 9.334, 9.637], [0.797, 4.043, 5.073], [3.439, 5.417, 11.573], [3.434, 2.932, 5.365], [6.97, 10.082, 9.814], [5.918, 7.465, 6.842], [4.088, 4.281, 7.464], [10.306, 6.548, 5.071], [3.608, 7.801, 12.828], [8.363, 1.619, 7.415], [0.286, 5.98, 8.21], [9.902, 3.286, 10.364], [2.669, 10.062, 5.915], [7.272, 5.129, 11.902], [9.507, 0.617, 8.037], [7.537, 9.067, 8.67], [5.611, 6.534, 8.135], [2.092, 7.518, 5.902], [8.942, 9.605, 8.142], [4.738, 3.371, 6.268], [8.362, 1.51, 11.5], [9.967, 0.922, 9.527], [7.131, 2.637, 7.805], [1.788, 3.089, 7.327], [8.959, 5.201, 11.945], [5.706, 2.26, 7.038], [6.842, 6.506, 5.906], [6.618, 6.058, 12.943], [2.757, 2.552, 11.874], [2.148, 1.002, 11.662], [3.737, 7.034, 11.405], [5.124, 7.198, 10.598], [2.683, 7.962, 10.503], [4.459, 9.529, 14.691], [4.481, 9.876, 9.659], [0.528, 1.274, 11.878], [9.839, 1.748, 10.872], [10.126, 4.775, 10.94], [1.808, 2.898, 5.689], [3.081, 8.616, 6.549], [3.851, 4.411, 17.69], [1.87, 8.201, 24.194], [5.624, 8.336, 17.52], [5.371, 8.199, 24.19], [6.39, 7.527, 19.955], [0.048, 5.494, 20.017], [8.868, 9.628, 20.55], [3.622, 1.802, 23.757], [1.8, 4.494, 20.498], [3.272, 0.743, 19.962], [7.026, 5.764, 18.087], [8.991, 6.978, 19.503], [3.624, 3.271, 22.366], [7.123, 3.27, 22.375], [5.198, 2.888, 17.568], [1.88, 5.758, 24.139], [8.554, 7.918, 16.433], [0.12, 3.274, 22.378], [7.12, 1.797, 23.761], [0.025, 9.346, 17.973], [5.327, -0.511, 20.505], [8.87, 5.757, 24.146], [3.626, 4.668, 19.683], [0.178, 8.885, 19.877], [4.003, 2.532, 19.487], [7.61, 9.808, 18.266], [6.27, 1.386, 18.485], [1.874, 2.95, 24.186], [7.125, 0.545, 22.175], [5.794, -0.096, 17.152], [3.629, 5.8, 22.18], [0.113, 0.548, 22.18], [0.012, 4.265, 18.38], [5.374, 4.389, 22.663], [0.118, 8.52, 22.381], [7.124, 5.798, 22.184], [3.686, 6.649, 19.199], [3.619, 8.52, 22.374], [8.869, 2.949, 24.194], [7.15, 5.628, 20.108], [10.327, 2.284, 18.712], [3.622, 7.051, 23.767], [4.671, 8.309, 19.358], [0.12, 7.053, 23.774], [8.871, 4.39, 22.67], [1.924, 9.663, 20.526], [5.372, 0.506, 24.126], [7.121, 7.05, 23.771], [3.62, 0.545, 22.175], [8.77, 1.805, 19.779], [7.123, 8.517, 22.376], [5.372, 5.756, 24.14], [9.148, -0.518, 16.571], [0.119, 1.802, 23.764], [4.524, 1.396, 16.494], [5.372, 9.633, 22.657], [0.123, 5.8, 22.189], [8.869, 8.201, 24.198], [1.869, 9.637, 22.663], [5.368, 2.948, 24.187], [7.644, 7.711, 18.183], [9.813, 1.465, 16.994], [5.496, 4.558, 20.462], [8.798, 4.565, 20.569], [1.869, 0.51, 24.131], [8.869, 9.637, 22.664], [7.4, 0.451, 20.034], [1.874, 4.39, 22.664], [1.523, 1.422, 19.136], [8.867, 0.507, 24.138], [1.018, 7.146, 19.58], [3.848, -0.483, 18.42], [2.013, 0.367, 16.468], [9.956, 9.934, 14.804], [7.322, 8.463, 14.09], [8.65, 2.046, 14.608], [1.85, 6.965, 17.152], [5.358, 9.564, 12.118], [7.218, 0.079, 15.768], [8.732, 4.851, 16.387], [6.325, 3.526, 16.114], [10.872, 8.473, 12.913], [5.234, 6.056, 15.948], [5.208, 2.109, 14.155]]}, "run_times": ["melt and quench of 2 cells with the learned potential PET-MAD, 64 runs (156 atoms): 2,021 to 5,232 s each on 4 vCPUs (AMD EPYC, Intel Xeon).", "r²SCAN relaxation, 121 runs (156 atoms): 140 to 1,164 s each on 16 vCPUs (AMD EPYC, Intel Xeon).", "HSE06 single point, 4 runs (156 atoms): 389 to 1,005 s each on 16 vCPUs (AMD EPYC, Intel Xeon)."]}